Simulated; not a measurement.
{"formula": "Mo", "space_group": "Im-3m", "property": "a first look at the mean thermal expansion and, from orthorhombic up, each axis's", "method": {"name": "quasi-harmonic phonons in a learned potential, starting from the crystal as relaxed in r²SCAN", "program": "the learned potential PET-MAD", "settings": {"potential": "PET-MAD"}, "run_in": "PET-MAD", "by_quantity": ["bulk modulus: PET-MAD, Reuss's bound at 300 K, on a structure that the potential relaxed and DFT didn't", "Grüneisen parameter, linear thermal expansion: PET-MAD, quasi-harmonic to first order, on a structure that the potential relaxed and DFT didn't, at 300 K", "heat capacity: PET-MAD, quasi-harmonic to first order, at constant pressure, on a structure that the potential relaxed and DFT didn't, at 300 K", "mean linear thermal expansion: PET-MAD, quasi-harmonic to first order, on a structure that the potential relaxed and DFT didn't"], "in_general": "The potential, not DFT, relaxes the crystal, whose phonons are calculated with it pulled and pushed. Grüneisen's relation gives the expansion, at the volume of 0 K. A potential's phonons can change erratically with strain. Which axis expands most is often wrong. The potential gives the forces and stresses. Our own scripts relax the crystal and take its compliance and force constants by finite differences, phonopy interpolates those, and the scripts sum over the modes.", "caveats": ["This first-order formula was chosen here over the full quasi-harmonic one because it matched measured expansions better, and this crystal may have been among those compared."]}, "values": {"mean_linear_thermal_expansion_at_300_K_by_a_learned_potential_in_10⁻⁶/K": 5.7, "mean_linear_thermal_expansion_from_300_to_1000_K_by_a_learned_potential_in_10⁻⁶/K": 5.9, "mean_Grüneisen_parameter_at_300_K_by_a_learned_potential": 1.2, "thermal_pressure_coefficient_at_300_K_by_a_learned_potential_in_MPa/K": 2.99, "Reuss_bulk_modulus_at_300_K_by_a_learned_potential_in_GPa": "175.7 (and 175.4 at 0 K without vibrations)", "heat_capacity_at_constant_pressure_at_300_K_by_a_learned_potential_in_J/(K·mol_of_atoms)": 23.8, "thermal_expansion_along_a_at_300_K_by_a_learned_potential_in_10⁻⁶/K": 5.7, "thermal_expansion_along_b_at_300_K_by_a_learned_potential_in_10⁻⁶/K": 5.7, "thermal_expansion_along_c_at_300_K_by_a_learned_potential_in_10⁻⁶/K": 5.7}, "structure": {"cell": {"a": 3.151}, "sites": [["Mo", "2a", 0, 0, 0]], "relaxed_in": "r²SCAN", "starting_structure": "a measured one from the Crystallography Open Database"}, "notes_on_the_results": {"notes": ["Thermal expansion, quasi-harmonic to first order, in the learned potential PET-MAD, which learned r²SCAN. The potential itself relaxed the crystal, to 15.81 Å³ per atom, and every value here is for that structure, which DFT didn't relax. The phonons are on a dense mesh, with the crystal pulled and pushed a little. It leaves out electrons, spins, defects, melting and other changes of phase, and any anharmonicity beyond the modes' shift with strain.", "At 300 K the mean linear coefficient is 5.7 × 10⁻⁶/K. The mean coefficient is 3.8 at 100 K, 5.3 at 200 K, 5.8 at 400 K, 5.9 at 500 K, 5.9 at 700 K, 6.0 at 1000 K and 6.0 at 1300 K, and averages 5.9 from 300 to 1000 K. The modes and the stiffness are kept as at 0 K, so a real crystal's coefficient usually rises further when hot.", "At 300 K the coefficient is the mean Grüneisen parameter, 1.20, times the heat capacity, 2.48 J/(K cm³), over three times the bulk modulus, 175.5 GPa by Reuss's bound, all at the volume that zero-point motion gives at 0 K. The first two multiply to the thermal pressure coefficient, by which the pressure rises at fixed volume: 2.99 MPa/K.", "The lowest third of the modes, at 119 cm⁻¹ on average, have a Grüneisen parameter of 1.00, and add 1.6 × 10⁻⁶/K to the mean coefficient. For the middle third (162 cm⁻¹) those are 1.06 and 1.7, and for the highest (201 cm⁻¹) 1.57 and 2.4.", "Zero-point motion changes the static crystal's volume by +0.22%, and warming to 300 K by a further +0.35%. That takes the bulk modulus from the static crystal's 175.4 GPa to 175.7. The heat capacity at 300 K is 23.7 J/(K·mol of atoms) at constant volume, and 23.8 at constant pressure."]}, "run_times": {"this_calculation": ["The learned potential PET-MAD, relaxation (1 atom): 13 s on 4 vCPUs (Intel Xeon).", "The learned potential PET-MAD, relaxation, and quasi-harmonic phonons in supercells (1-atom unit cell): 26 s on 4 vCPUs (Intel Xeon).", "Together these used 2.6 vCPU-minutes."]}}